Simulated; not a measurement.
{"step": "SiH3* → SiH2* + H*", "face": "IrSi(011)", "about": "Part of a network of reactions for the thermal atomic layer deposition of IrSi on itself. The slab was cut from the crystal at rev-vdW-DF2's lattice (a = 5.556, b = 3.295, c = 6.265 Å), and is 7.4 Å thick, with its lowest 50% of atoms held and Si outermost. In rev-vdW-DF2 it had the lowest surface energy, by only 1 to 3%, of 38 endings of 9 low-index faces that aren't polar, each in its smallest cell, at chemical potentials midway between those of the film's equilibria with its two neighbouring solids. In rev-vdW-DF2's tests of this slab with Cl, CO and an adatom, a finer k-mesh than the energies' moved an energy of adsorption by up to 0.03 eV (1.6%), and more held layers by 0.07 eV (4.1%), where the percentages are of those energies' mean size.", "method": "Plane-wave PAW DFT in our DFT code. rev-vdW-DF2 made the structures and vibrations, from starts that learned potentials proposed, and r²SCAN+rVV10, optB88-vdW and RPBE are single points on those structures. optB88-vdW is close kin to rev-vdW-DF2, so their agreement shows little, and RPBE has no dispersion, so it binds large fragments too weakly. A star marks what is adsorbed. Each fragment is alone in its cell on a clean face, where a film that grows is crowded and rough. Energies are electronic, with no zero-point energy unless they say so. The slab is Ir48Si48, with its lowest 48 atoms held, in a cell of 1.57 nm² by 22.5 Å, with a dipole correction. Its k-mesh is 2×2 shifted for structures and 2×2 shifted for energies, which are extrapolated from a Gaussian smearing of 0.2 eV. Each energy had a search for lower electronic states. rev-vdW-DF2's also tested for a magnet, and the other methods have spin only where it found one. Wavenumbers are with the slab held still, so by the reduced mass the stretch of a bond to one of its atoms is too low, by up to about half where that atom is much the lighter. Reactants and products are each at their lowest found, and apart, from runs that aren't among those timed here. Atoms count as bonded within 1.22 times the sum of their covalent radii plus 0.1 Å, and hollows of different stacking aren't told apart.", "search": "The learned potential PET-MAD began 18 scans and 40 guesses with the bonds half made, and refined the lowest, which it also tried at 24 other places. Another learned potential climbed from 32 copies of the lowest tops. DFT tried 3 of the lowest paths, and a lower one may exist. Moves between sites and conformers are taken to be faster than the step. One calculator jumped between all these structures, which is the likely cause of any warning on its trajectory's energy.", "known_errors": ["Against 15 barriers of small molecules on Ru, Rh, Ir and NiAl, derived from measurements (three are those of functionals that match molecular beams, one of them RPBE), the mean absolute error was 0.41 eV (46% of the mean size) in rev-vdW-DF2, 0.50 (55%) in r²SCAN+rVV10, 0.35 (39%) in optB88-vdW and 0.16 (18%) in RPBE. On average rev-vdW-DF2 put the 7 from the gas 0.56 eV (77%) too low, the 5 splittings on the surface 0.29 eV (31%) too low and the 3 recombinations 0.28 eV (22%) too high. In rev-vdW-DF2, 29 differences between them of over 0.2 eV (0.87 on average) were 58% off, and 86% had the right sign. So rev-vdW-DF2 missed our pass mark (0.2 eV and 25%, with differences under 50% off and 85% right in sign). RPBE met it. Trends between faces are barely tested. No measured case had a halogen, a precursor or a large ligand, or was on Mo or a silicide.", "A random 162 steps were searched again on PET-MAD alone, about three times as hard and from another seed. In rev-vdW-DF2 its top was over 0.1 eV lower (about 14% of a typical barrier) in 24, and that much higher in 11. Only 10 of the lower ones were converged saddles that lead to the products, and those were at most 0.5 eV lower.", "As a test of the program alone, VASP made r²SCAN+rVV10 single points on the same structures for 1099 steps of smaller fragments without spin. Its barriers differed from our DFT code's by a mean 0.004 eV (0.6% of their mean size), and by at most 0.03."], "outcome": "The top is a saddle that was converged on DFT's forces, with a negative curvature along its mode. DFT relaxations from its two sides gave the structures before and after it. Those could stop at 0.05 eV/Å, so either may be a shelf and no true minimum. The saddle's mode hardly changes the reacting Si–H distance, so it's mainly another motion, such as a turn, a slide or an approach to the slab.", "top_above_the_reactants_eV": {"r²SCAN+rVV10": 0.54, "optB88-vdW": 0.52, "RPBE": 0.43}, "reaction_energy_eV": {"rev-vdW-DF2": -0.28, "r²SCAN+rVV10": -0.39, "optB88-vdW": -0.23, "RPBE": -0.21, "range": "0.18 eV, 65% of their mean size (0.16 eV without RPBE)", "signs": "agree"}, "rates": {"about": "By transition-state theory, at kT/h over the highest in free energy of the top and the two sides, with no tunnelling, diffusion or count of equivalent paths. Where two fragments meet, a constant is per site, and is to be multiplied by both coverages. The adsorbate's atoms vibrate harmonically on a rigid slab, with imaginary modes and those under 50 cm⁻¹ raised to that, which understates the entropy of what is loosely bound.", "°C": [200, 300, 400], "forward": {"rev-vdW-DF2_zero_point_change_to_the_top_eV": -0.07, "rev-vdW-DF2_prefactor_over_the_top_at_300_°C_per_s": "4.3e+12", "log10_rate_constant_per_s": {"rev-vdW-DF2": [8.4, 9.2, 9.7], "r²SCAN+rVV10": [7.5, 8.4, 9.1], "optB88-vdW": [7.7, 8.6, 9.2], "RPBE": [8.7, 9.5, 10.0], "range": [1.2, 1.1, 0.9], "range_without_RPBE": [0.9, 0.8, 0.6]}}, "backward": {"rev-vdW-DF2_zero_point_change_to_the_top_eV": -0.06, "rev-vdW-DF2_prefactor_over_the_top_at_300_°C_per_s": "3.0e+12", "log10_rate_constant_per_s": {"rev-vdW-DF2": [5.3, 6.6, 7.5], "r²SCAN+rVV10": [3.1, 4.8, 6.0], "optB88-vdW": [5.1, 6.4, 7.3], "RPBE": [6.4, 7.5, 8.2], "range": [3.3, 2.7, 2.2], "range_without_RPBE": [2.2, 1.8, 1.5]}}}, "in_rev-vdW-DF2": {"apart": {"SiH3*": "Si to 2 Ir; H to 1 Ir", "H*": "H to 1 Ir", "SiH2*": "Si to 2 Ir"}, "along_the_path": {"before": {"eV_against_the_top_on_the_structures_mesh": -0.45, "parting_Si1–H2_Å": 1.79, "bonded": "Si to 2 Ir; H to 1 Ir"}, "top": {"eV_against_the_top_on_the_structures_mesh": 0.0, "parting_Si1–H2_Å": 2.49, "bonded": "Si to 3 Ir and 1 Si; H to 1 Ir (×2)"}, "after": {"eV_against_the_top_on_the_structures_mesh": -0.13, "parting_Si1–H2_Å": 2.58, "bonded": "Si to 3 Ir and 2 Si; H to 1 Ir (×2)"}}, "at_the_top": {"bonds_to_the_slab_Å": {"Si1–Ir(s)": [2.34, 2.42, 2.58], "Si1–Si(s)": [2.83], "H2–Ir(s)": [1.63], "H4–Ir(s)": [1.7]}, "own_bonds_Å": {"Si1–H3": 1.49, "Si1–H4": 1.85}, "bader_charge_e": 0.68, "bader_charges_e": {"Si1": 1.7, "H2": -0.11, "H3": -0.62, "H4": -0.29}, "work_function_eV": {"clean": 4.95, "with_it": 4.79}, "d_band_centre_of_the_bonded_atoms_when_clean_eV": -2.12, "largest_move_of_a_slab_atom_Å": 0.5, "wavenumbers_cm-1": "88i 241 338 344 394 442 542 588 719 1690 1974 2131", "structure_Å": "Si1 0.00 0.00 1.03; H2 -0.01 -2.47 1.28; H3 -0.35 0.02 2.48; H4 1.00 1.55 1.15; Si(s) 0.96 0.16 -1.63; Ir(s) -1.36 -0.22 -0.86; Ir(s) 0.72 -2.01 -0.11; Ir(s) 0.31 2.21 -0.26"}}, "notes": ["Past the top further bonds part, to give SiH* + 2 H*, so the path doesn't end at the equation's products, and any backward rate follows only from detailed balance."], "run_times": ["a search for a fragment's poses with the learned potential PET-MAD (100 atoms): 189 s on 16 vCPUs (AMD EPYC).", "a search for a step's saddles with the learned potential PET-MAD (100 atoms): 975 s on 16 vCPUs (Intel Xeon).", "rev-vdW-DF2 search for a saddle and its ends in our DFT code, with the learned potential PET-MAD choosing the steps (100 atoms): 1,001 s on 16 vCPUs (Intel Xeon).", "rev-vdW-DF2 relaxation of a slab in our DFT code (96 atoms): 55 s on 16 vCPUs (AMD EPYC).", "rev-vdW-DF2 single point on a slab in our DFT code, with a search for lower electronic states, 3 runs (96 to 100 atoms): 24 to 479 s each on 16 vCPUs (AMD EPYC, Intel Xeon).", "r²SCAN+rVV10 single point on a slab in our DFT code, with a search for lower electronic states, 2 runs (96 to 100 atoms): 126 to 160 s each on 16 vCPUs (AMD EPYC, Intel Xeon).", "optB88-vdW single point on a slab in our DFT code, with a search for lower electronic states, 2 runs (96 to 100 atoms): 24 to 32 s each on 16 vCPUs (AMD EPYC).", "RPBE single point on a slab in our DFT code, with a search for lower electronic states, 2 runs (96 to 100 atoms): 22 to 71 s each on 16 vCPUs (AMD EPYC, Intel Xeon).", "searches for saddles and their ends with a learned potential, and not DFT (100 atoms): 5 s on one shared H100.", "rev-vdW-DF2 force constants of an adsorbate by finite differences in our DFT code (100 atoms): 846 s on 16 vCPUs (Intel Xeon)."]}